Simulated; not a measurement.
{"material": "amorphous ScYO₃ on GaAs", "family": "amorphous insulators on silicon, germanium and other cubic channels", "design": {"channel": "GaAs", "host": "Y", "guest": "Sc", "share": 0.5, "nitrogen": 0}, "what": "band alignment of amorphous ScYO₃ and GaAs(001), as the mean of 10 stacks", "method": "A stack is periodic, with two abrupt interfaces on GaAs(001), and has no native oxide, interlayer, hydrogen or fixed charge. Both of the channel's faces end in Ga. The insulator has just enough extra anions to take the electrons of the faces' cut bonds. The insulator was melted and quenched between the faces by the learned potential PET-MAD, with every mass set to 25 u, under restraints that keep the channel whole, its back bonds free of anions, the anions apart and the film unpolarised. Then r²SCAN relaxed it for up to about eight steps at one k-point, with the channel's inner planes held, and lined up the two sides by the potentials at their atoms. The insulator's edges are medians over 6 cells of the glass alone, which PET-MAD quenched and r²SCAN relaxed. They are from PBE0 with 1/ε∞ of exact exchange, in one snapshot of PET-MAD's zero-point and 300 K vibrations. The channel's edges are HSE06's at r²SCAN's lattice, with the valence edge raised as spin–orbit coupling raises r²SCAN's. The code is our DFT code, but for the channel's lattice and spin–orbit shift and the glass's ε∞, which are VASP's. The optical permittivity is from r²SCAN in VASP.", "check_against_measurements": {"summary": "This method failed its check, against internal photoemission from one group on 12 channels and photoemission from seven groups on silicon. Between channels, a change in the insulator's conduction edge over the channel's valence edge was 0.68 eV off (root mean square), where 0.5 was allowed and predicting no change gives 0.70. A change of insulator was 0.69 eV off for electrons, against 0.64, and 0.87 for holes, against 0.92. Without silica, both were about twice as far off as predicting no change. Against internal photoemission, the conduction edges of insulators other than silica lay 0.5 eV too low on silicon, on average, and 0.5 eV too high on germanium. Barriers for holes were 0.7 eV too high on average, and Al₂O₃'s and HfO₂'s on silicon 0.9 to 2.3 eV too high. Nine of the alloy channels weren't compared, SiGe among them. The channel's gap, which the barrier for electrons subtracts, is unchecked, as are the density, the permittivity and the bonds.", "properties": {}}, "caveats": ["The potential feels no long-range field, and it sets where the ions near the interface end up, and so the interface's dipole. Melting eight pairs again in r²SCAN moved their mean barriers by up to 0.7 eV, and the standard errors leave that out.", "A stack has a gap if r²SCAN gives it over 0.3 eV at its one k-point. The others are averaged in, and the mean is unsound if they are the majority.", "By our own rule, a cell is partly crystallised if its cations' strongest Bragg peak is over half a perfect crystal's. Glassy ones have 0.15 to 0.4 of it, and some lie between.", "The hybrid's gaps of these glasses can miss those of real films by about 2 eV either way. Silica's is 9.9 eV against a measured 8.9 (Afanas'ev and Stesmans, 2000)."], "percent_of_stacks_with_a_gap": 100.0, "channel_gap_ev": 1.231, "values": {"electron_barrier_ev": 1.912, "hole_barrier_ev": 2.736, "insulator_gap_ev": 5.879, "density_g_cm3": 4.396, "optical_permittivity": 3.976}, "standard_errors_of_sampling": {"electron_barrier_ev": 0.129, "hole_barrier_ev": 0.076, "insulator_gap_ev": 0.114, "density_g_cm3": 0.033, "optical_permittivity": 0.021}, "standard_deviation_between_stacks_ev": 0.22, "with_the_glass_edges_from": {"r2scan": {"electron_barrier_ev": 1.25, "hole_barrier_ev": 1.753}, "hse06": {"electron_barrier_ev": 1.591, "hole_barrier_ev": 2.454}, "dielectric_dependent_pbe0_at_rest": {"electron_barrier_ev": 1.95, "hole_barrier_ev": 2.864}}, "partly_crystallised_but_counted_with_the_rest": {"stacks": "0 of 10", "cells_of_the_glass": "2 of 6"}, "definitions": "The barrier for holes is the channel's valence edge less the insulator's, and that for electrons is the insulator's conduction edge less the channel's. By our own rule, the glass's valence edge passes over one filled level for every 20 anions, which in oxides usually puts it 0.2 to 0.7 eV under the highest, and with nitrogen can put it further. Its conduction edge passes over up to as many empty levels that are spread over fewer than ten atoms.", "run_times": ["r²SCAN and HSE06 on the channel's crystal in our DFT code (8 atoms): 46 s on 16 vCPUs (Intel Xeon).", "melt, quench and vibrations of the glass with PET-MAD, 6 runs (100 atoms): 1,968 to 2,043 s each on 4 vCPUs (AMD EPYC).", "r²SCAN relaxation of the glass in our DFT code, 6 runs (100 atoms): 74 to 296 s each on 16 vCPUs (AMD EPYC).", "levels of the glass in our DFT code, once with HSE06 and twice with dielectric-dependent PBE0, 6 runs (100 atoms): 212 to 437 s each on 16 vCPUs (AMD EPYC, Intel Xeon).", "melt and quench of the insulator on the channel with PET-MAD, 10 runs (230 atoms): 537 to 1,473 s each on 16 vCPUs (AMD EPYC, Intel Xeon).", "r²SCAN relaxation of the stack in our DFT code, 10 runs (230 atoms): 190 to 780 s each on 16 vCPUs (AMD EPYC, Intel Xeon)."]}